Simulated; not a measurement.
{"material": "amorphous Ta₅₉Bi₄₁ oxide", "nominal_atomic_percent": {"Bi": 13.27, "O": 67.64, "Ta": 19.09}, "how_its_cells_were_made": "The learned potential PET-MAD-S 1.6 cooled 6 melts of about 99 atoms (starting temperature 4200 to 4400 K) at 92 to 97 K/ps, with its pressure corrected to DFT's, to 45% of their starting temperature, and then to 300 K in a few ps. VASP, in r²SCAN+rVV10 without spin, then relaxed each glass's atoms and volume at 0 K. Springs kept the hot anions from pairing. So fast a quench leaves more disorder than a real glass has, and the composition may really crystallise or unmix.", "cell": "Number 1 of 6. One cell's values scatter about the glass's.", "atoms_in_the_cell": {"Bi": 13, "O": 67, "Ta": 19}, "structure": {"method": "A learned potential's quench, last relaxed in r²SCAN+rVV10 by our DFT code.", "cubic_cell_side_angstrom": 11.441, "positions_angstrom": {"Bi": [[4.87, 9.21, 3.07], [7.05, 6.0, 10.44], [11.33, 1.83, 1.2], [11.1, 1.65, 4.93], [7.71, 7.43, 2.4], [9.92, 6.77, 7.98], [7.88, 10.64, 1.44], [3.64, 6.57, 0.39], [8.87, 4.07, 3.76], [10.8, 3.71, 9.57], [0.66, 9.83, 7.35], [6.36, 1.32, 4.3], [11.18, 10.13, 10.72]], "O": [[0.37, 5.1, 7.65], [11.3, 0.55, 2.86], [9.0, 9.38, 4.49], [10.32, 1.9, 8.63], [9.01, 11.04, 8.72], [2.53, 5.05, 3.04], [2.45, 5.88, 5.69], [9.11, 4.52, 8.51], [5.97, 9.97, 0.78], [9.79, 7.8, 2.48], [9.51, 2.43, 2.25], [8.78, 0.7, 0.19], [3.56, 7.33, 2.46], [9.13, 2.76, 6.22], [10.84, 7.94, 5.98], [7.53, 2.09, 8.04], [9.31, 3.34, 11.15], [5.62, 5.58, 1.27], [0.75, 5.86, 1.05], [8.07, 5.93, 6.72], [10.69, 8.88, 8.86], [10.43, 6.03, 10.29], [4.51, 1.16, 5.43], [3.98, 11.1, 10.5], [5.26, 6.75, 6.83], [5.1, 5.63, 4.28], [3.79, 5.15, 9.67], [6.4, 10.62, 4.01], [8.13, 7.39, 9.25], [1.45, 10.53, 9.3], [3.95, 8.16, 4.89], [3.65, 3.67, 1.05], [6.54, 9.92, 9.55], [2.6, 3.08, 4.63], [1.46, 1.58, 10.56], [6.11, 4.23, 8.22], [7.77, 0.14, 6.09], [0.52, 9.72, 3.97], [8.83, 9.46, 11.04], [10.16, 5.19, 2.34], [0.88, 3.34, 2.33], [6.43, 3.02, 0.0], [10.45, 0.26, 6.31], [7.87, 5.96, 3.86], [0.14, 4.54, 4.75], [11.29, 8.26, 0.21], [5.57, 9.71, 6.51], [3.45, 8.67, 0.14], [1.25, 10.42, 1.13], [8.22, 9.01, 7.2], [3.33, 10.47, 3.3], [2.65, 0.72, 7.64], [2.47, 8.78, 7.0], [4.84, 2.75, 3.05], [4.39, 8.68, 8.88], [6.99, 1.08, 2.02], [3.99, 2.21, 9.44], [6.77, 7.96, 4.86], [7.33, 3.67, 2.31], [3.13, 3.59, 7.09], [6.86, 4.12, 5.56], [8.44, 6.47, 0.63], [1.65, 0.54, 4.92], [2.37, 1.27, 2.26], [0.93, 2.54, 6.5], [5.64, 7.46, 10.95], [0.6, 7.02, 3.64]], "Ta": [[1.34, 4.43, 6.26], [2.88, 3.0, 2.72], [6.59, 6.17, 5.54], [5.53, 3.75, 1.47], [1.57, 10.94, 2.82], [0.56, 5.29, 2.91], [8.15, 2.37, 0.83], [7.45, 9.75, 5.67], [9.09, 1.04, 7.52], [2.81, 1.6, 5.97], [10.5, 6.66, 0.57], [4.3, 3.82, 8.6], [8.23, 9.38, 9.24], [10.69, 8.42, 4.21], [4.9, 9.42, 10.66], [2.68, 0.68, 9.59], [3.47, 6.47, 4.18], [4.32, 8.46, 7.03], [7.82, 3.79, 7.25]]}}, "density": {"method": "The volume that VASP's r²SCAN+rVV10 gave after the learned potential's quench.", "known_error": "It was 4% from the measured density (root mean square) in 45 oxide glasses and dense films.", "g_per_cm3": 8.01}, "thermal_conductivity": {"method": "Calculated by the harmonic theory of Allen and Feldman, in r²SCAN+rVV10 without spin, by our plane-wave PAW DFT code. That relaxed the cell's atoms again at its volume, to 0.003 eV/Å, and found its force constants by perturbation theory, at 500 eV and Γ. They were interpolated to 4×4×4 wavevectors, with the long-ranged forces of the Born charges. A mode's diffusivity sums its couplings to the others by the heat flux, and we gave that sum's delta function a Gaussian's standard deviation of 0.97 meV, which is four spacings of the lower half of the modes. The modes have Bose–Einstein statistics, and the structure is frozen at every temperature. Anharmonicity, the long free paths of sound waves, any electrons' heat and a film's interfaces are left out.", "known_error": "It usually reads low, and it failed its check on films. For about 55 bulk oxide glasses at room temperature, it gave a median 0.8 of the measured value, and 0.65 to 1.1 for eight in ten. About a quarter of those were measured as diffusivities, which we multiplied by our own heat capacities. For 19 oxide and nitride films the median was 0.8 too, but that range was 0.5 to 1.6, and it predicted the changes between one laboratory's films no better than assuming none. In–Zn and In–Ga–Zn oxides read 0.45 to 0.75, and no oxide of Hf or Zr could be checked. Other temperatures are nearly unchecked, and the cold values can be much lower still, as Si₃N₄'s was at 100 K.", "cautions": ["Some of these results are doubtful; see the notes after them."], "at_300_k_w_per_m_k": 0.564, "along_x_y_and_z_at_300_k_w_per_m_k": [0.55, 0.587, 0.554], "by_temperature_w_per_m_k": {"100 K": 0.309, "150 K": 0.403, "200 K": 0.472, "250 K": 0.525, "300 K": 0.564, "400 K": 0.615, "500 K": 0.645, "600 K": 0.663}, "notes_on_the_results": {"cautions": ["In this cell, some interpolated modes away from Γ are imaginary, and are left out."]}}, "dielectric_response": {"method": "Perturbation theory in r²SCAN+rVV10 by our DFT code, on a shifted 2×2×2 mesh, with the ions' part from the harmonic modes at Γ. One soft mode can dominate that part in a cell.", "known_error": "These weren't themselves checked against measurements. In 356 oxide cells both constants were a median 2% above those of a method in VASP, whose static constant erred by about 25% against measured oxides. That one was 1.6 to 1.8 times too high for five of nine films with much La or Zr, and only 0.4 to 0.6 of the four highest measured constants, those of Nb₂O₅, SrTa₂O₆, LaLuO₃ and a bismuth borate.", "electronic_dielectric_constant": 4.64, "static_dielectric_constant": 26.5, "mean_born_charges_e": {"Bi": 4.35, "O": -2.57, "Ta": 6.1}}, "run_times": ["r²SCAN+rVV10 relaxation, perturbation theory with a field and Allen–Feldman sums in our DFT code (99 atoms): 708 s on 16 vCPUs (AMD EPYC)."]}